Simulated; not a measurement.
{"property": "migration barrier of a dopant or an impurity", "host": "Y3Al5O12", "host_structure": "garnet", "guest": "Ag", "defect": "interstitial Ag", "charge": 1, "unpaired_electrons": 0, "choice_of_charge": "A rough first look in r²SCAN tried the charges +2, +1 and 0. This one was taken as the lowest of those over part of the gap. It needn't be the stable one at a given Fermi level.", "definition": "The highest point of the lowest path that was found on which the guest can travel without end in at least one direction, counted from the defect's lowest form (a form is a relaxed local minimum), at a fixed charge and spin. As for diffusion in equilibrium, the path needn't pass through that form, though a guest that starts there has to get out of it first. The guest may take a host atom's site while that atom stays beside it (within 3.3 Å for the lowest form, unless the path has a lower one, and about 4.7 Å on the way, or 0.3 Å more in the larger cell). It leaves out the energy to form the defect, and any trapping at others.", "method": "Plane-wave PAW DFT in our DFT code, on the host's r²SCAN lattice, with the supercell fixed and all atoms free. Forms were relaxed from many starts and joined by climbing-image elastic bands, in r²SCAN at 420 eV, in 80 sites with one mean-value k-point. The search then went on from its low forms and hops in 320 sites with the Γ point. In all it took 109 relaxations and 65 bands in r²SCAN. r²SCAN's barrier is from single points on the deciding structures, at 520 eV with one mean-value k-point. HSE06's adds to each of those the change from r²SCAN to HSE06 in the 80-site cell, where both relaxed the forms and the bands. HSE06 had no search of its own. The barrier has no spin polarisation. Single points at 420 eV, with the searches' k-points, then tested the lowest form and the highest saddle against r²SCAN's triplet and, if that lay under 2.5 eV above, against a start with opposite spins. Warnings about magnetism can come from those. A charged cell has a uniform background, and no correction, which would nearly cancel in a barrier. There is no zero-point, thermal, spin–orbit or added dispersion term.", "known_errors": "Against measured barriers of interstitials, r²SCAN missed 13 in covalent semiconductors, mostly silicon, by 0.11 eV on average (at worst 0.75 too low); 5 of H, Li and He in TiO₂, SnO₂ and In₂O₃ by 0.42 eV on average (at worst 1.15 too low); and 10 loosely measured ones, most in nitrides, by 0.43 eV on average (at worst 1.15 too low). HSE06 did about as well. None was of a halogen or in HfO₂, ZrO₂ or Al₂O₃, and a measured barrier can include trapping or be along a harder direction. The search can miss a lower form or path. A second one, with other random starts and twice the effort, moved 3 of 97 barriers by over 0.1 eV. VASP, on the same structures, came within 0.02 eV of 18 r²SCAN barriers of closed-shell defects in hosts with a gap, on average, and 0.11 at worst.", "migration_barrier_eV": {"r2SCAN": 0.58, "HSE06": 0.62}, "r2SCAN_barrier_is_for_travel": "in all three dimensions", "directions": {"about": "These are r²SCAN's as relaxed, and those by extent count from form A. Directions and planes are in the conventional cell, and stand for their equivalents, which together may span more dimensions than one path does. All but the lowest had a lighter search, and so are upper bounds.", "r2SCAN_barriers_by_extent_of_travel_eV": {"in all three dimensions": 0.58}}, "path": {"about": "Structures and energies here are r²SCAN's as relaxed, before the final single points, and energies count from form A. A letter stands for all of a form's copies by symmetry, and a hop may be taken either way. Up to five of the lowest forms are listed, with those on the path. Other atoms than those named may lie well off their sites.", "forms": {"A": {"r2SCAN_energy_eV": 0.0, "is": "Ag between the sites, with a displaced Al atom 2.5 Å from it. Nearest to the guest are 3 O at 2.01 to 2.24 Å and 1 Al at 2.47 Å."}, "B": {"r2SCAN_energy_eV": 0.3, "is": "Ag between the sites. Nearest to the guest are 2 O at 2.03 Å, 1 Y at 2.52 Å and 2 O at 2.52 to 2.53 Å."}, "C": {"r2SCAN_energy_eV": 0.35, "is": "Ag between the sites. Nearest to the guest are 4 O at 2.13 to 2.20 Å, 3 Al at 2.46 to 2.63 Å and 1 Y at 2.66 Å."}, "D": {"r2SCAN_energy_eV": 0.49, "is": "Ag 0.9 Å from a site of Al, with a displaced Al atom 2.5 Å from it. Nearest to the guest are 2 O at 1.96 to 1.98 Å."}, "E": {"r2SCAN_energy_eV": 0.54, "is": "Ag between the sites. Nearest to the guest are 2 O at 1.99 to 2.03 Å, 2 O at 2.27 to 2.46 Å and 2 Al at 2.34 to 2.42 Å."}}, "hops": [{"hop": 1, "between": ["B", "B"], "largest_moves": "Ag by 3.4 Å", "r2SCAN_energies_along_it_eV": [0.3, 0.36, 0.36, 0.38, 0.55, 0.54, 0.58, 0.48, 0.37, 0.34, 0.3], "is_the_highest": true}], "a_sequence_of_hops_that_repeats": [1, 1], "at_the_highest_saddle": "Nearest to the guest are 4 O at 2.03 to 2.35 Å and 2 Al at 2.36 to 2.41 Å.", "r2SCAN_top_of_the_lowest_path_found_that_passes_through_A_as_relaxed_eV": 0.6}, "r2SCAN_as_relaxed_by_sites_in_the_supercell_eV": {"80": 0.66, "320": 0.58, "80, for the larger cell's form and saddle": 0.66}, "structures": {"about": "The cells are the host's r²SCAN ones. The atoms are those within 4.5 Å of the guest, in Å from it, as r²SCAN relaxed them. The saddle needn't lie beside the lowest form.", "space_group": "Ia-3d (230)", "conventional_cell_ang": [[12.009, 0.0, 0.0], [0.0, 12.009, 0.0], [0.0, 0.0, 12.009]], "supercell_ang": [[12.009, 12.009, 0.0], [12.009, -12.009, 0.0], [-12.009, 0.0, -12.009]], "lowest_form": ["Ag 0.00 0.00 0.00", "O -0.29 1.78 -0.89", "O -0.49 -1.07 1.67", "O 1.64 -0.80 -1.29", "Al -2.00 -0.18 1.44", "Al 2.20 -1.38 0.50", "O -2.45 -0.99 -0.07", "O 2.50 0.46 0.87", "Al 0.44 -1.32 -2.51", "Y 2.00 1.90 -1.03", "O -1.87 1.47 1.85", "O -0.67 -0.05 -3.04", "Y -1.12 -2.86 0.51", "O -0.72 -2.49 -1.84", "Al 1.90 1.68 2.03", "Al -1.05 1.82 -2.54", "O 1.33 -3.02 0.20", "O 1.37 2.95 0.94", "Y -1.09 3.19 0.54", "O 0.67 1.11 3.17", "O -2.84 1.12 -2.08", "O 2.26 -1.85 2.31", "Y -2.58 -1.25 -2.45", "O 0.77 2.43 -2.97", "Y 0.40 -1.37 3.67", "Al -1.11 1.77 3.60", "O 3.84 -1.68 -0.09", "O -3.48 -0.70 2.35", "O -1.50 3.58 -1.96", "O 3.15 1.12 -2.86", "O -1.56 -2.64 3.18", "Al -4.21 -1.38 0.44", "O 1.56 -1.91 -3.72", "O -1.48 -0.08 4.21", "Y 3.46 -1.27 -2.54"], "highest_saddle": ["Ag 0.00 0.00 0.00", "O -1.57 0.54 -1.18", "O 1.54 0.74 1.13", "O -0.61 -1.42 1.52", "O 0.84 -0.59 -2.12", "Al 0.59 1.38 -1.82", "Al 0.70 -0.36 2.28", "Y -1.07 -2.00 -1.69", "Al -2.62 1.20 0.10", "Al 1.98 -1.81 -1.40", "O 0.16 2.89 -0.88", "O -0.22 0.89 3.04", "O 0.80 -2.99 -0.79", "Y 0.57 2.67 1.74", "O -1.89 2.37 1.22", "O 3.09 -1.23 -0.15", "O -3.10 -0.03 1.27", "O 2.32 1.76 -1.76", "O 1.83 -1.64 2.45", "Al -2.48 -1.81 1.70", "O -2.75 -2.37 -0.19", "O -0.16 1.57 -3.38", "Y 0.51 -3.34 1.64", "Y 3.57 1.20 0.17", "Y -2.65 1.16 -2.96", "O -2.95 -1.28 -2.69", "Y -2.52 1.19 3.15", "O -2.20 -1.22 3.51", "Al 3.54 -1.86 1.67", "O -3.81 1.84 -1.03", "O 3.02 2.49 2.06", "Al -1.01 4.15 -1.42"]}, "warnings_in_any_run_including_those_set_aside": {"cutoff_below_recommended": "The cutoff of 420 eV is below the recommended 500 eV.", "changed_spin": "The magnetic moment of an atom or the cell changed by 0.1 Bohr magnetons between two SCF runs.", "lost_moment": "An atom or the cell lost its initial magnetic moment.", "changed_orbitals": "An atom's p, d or f electrons moved to other orbitals or atoms between two SCF runs.", "neb_end_point": "The last end point is at least 0.048 eV higher than another geometry on the same side of the energy maximum, so the barrier from this end point is underestimated."}, "run_times": ["a first look at one charge, with several r²SCAN relaxations side by side, in our DFT code (81 atoms): 272 s on 16 vCPUs (AMD EPYC).", "a stretch of the search, which is many r²SCAN relaxations and elastic bands, in our DFT code, 2 runs (81 to 321 atoms): 3,470 to 5,530 s each on 16 vCPUs (AMD EPYC).", "r²SCAN single point, in our DFT code, 2 runs (81 atoms): 14 to 16 s each on 16 vCPUs (AMD EPYC).", "r²SCAN single point, at the higher cutoff and on the finer mesh, in our DFT code, 2 runs (321 atoms): 86 to 93 s each on 16 vCPUs (AMD EPYC).", "relaxations in r²SCAN and then in HSE06, in our DFT code (81 atoms): 58 s on 16 vCPUs (AMD EPYC).", "elastic bands in r²SCAN and then in HSE06, with their ends' relaxations, in our DFT code (81 atoms): 375 s on 16 vCPUs (AMD EPYC).", "HSE06 single point, in our DFT code (81 atoms): 36 s on 16 vCPUs (AMD EPYC).", "r²SCAN single points that test a closed shell against spin-polarised states, in our DFT code, 3 runs (81 to 321 atoms): 39 to 275 s each on 16 vCPUs (AMD EPYC)."]}